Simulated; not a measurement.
{"material": "amorphous Si₂N₂O", "defect": "interstitial Cu", "method": "These results are calculated by density functional theory, in the hybrid HSE06 unless a key names another functional. The film is modelled by 6 periodic cells, with no surface, which were chosen from 32 for a low energy, a wide gap and few dangling bonds. First the learned potential PET-MAD-S 1.6 quenched 1 from the melt at about 60 K/ps, with springs to keep hot anions from pairing; learned NEP potentials quenched 5 from the melt at about 4 K/ps and a chosen density, with springs against gas molecules, and the learned PET-MAD-S 1.6 annealed those. r²SCAN then aged each by keeping whichever of over 100 local disturbances lowered it, and r²SCAN+rVV10 relaxed it to zero stress. Plain r²SCAN then relaxed its atoms once more. Each site is a random hollow of a cell. The film only relaxes about the defect, and isn't melted or annealed with it, so an impurity that was there during growth may be bonded otherwise. The search can move the defect by a bond or more, and to another place at each charge. Our plane-wave PAW DFT code relaxed each charge at fixed volume and spin, first in r²SCAN (500 eV) from distorted starts and from the neighbouring charges' structures, and then in HSE06 (450 eV) from the best of those, at the k-point (¼, ¼, ¼), with Γ too for the band edges. Spin–orbit coupling and zero-point motion are left out. Charged cells have Kumagai and Oba's correction, and vertical levels that of Gake et al., both in our own code, with the film's dielectric constants from perturbation theory in r²SCAN, at Γ in one to three of its cells.", "known_error": "In our tests, mostly on vacancies, H and main-group guests in oxides and nitrides, a site's thermodynamic level in HSE06 moved by 0.05 eV in VASP at the same structures (root mean square), by 0.2 in a cell four times as large, and by 0.2 with 60% more starts, which moved a mean of six sites by 0.1. Most hardly moved, and a few by 1 eV or more. Those starts moved HSE06's vertical levels by 0.4 eV, and formation energies in both HSE06 and r²SCAN by 0.2, apart from two sites in Si₃N₄. Where we compared them, HSE06's gaps of such cells lay from about 1.5 eV under measured ones (SiO₂ and AlN) to about 1 over (Nb₂O₅), so whether a level near an edge is in a real film's gap isn't settled.", "check_against_measurements": "We found no measured level of an identified defect in an amorphous nitride. In HSE06, eleven vertical levels in amorphous oxides were 0.9 eV from measured absorption, photoemission and detrapping energies (root mean square), which misses our bar of 0.6, though an absorption also has the attraction that these leave out. The error in a change was 1.2 eV, against 2.1 for predicting none. HSE06's thermodynamic levels in two silicate glasses failed against redox potentials in melts: under 80% of pairs were in order, and changes were worse than predicting none. A melt compensates each charge and these cells don't, and the errors follow the defect's charge, by about 1 eV for each unit.", "definitions": "A level is the Fermi level at which two relaxed charges are equal in energy, whatever barrier lies between them. A vertical level keeps the atoms of its first charge, and has no attraction between electron and hole. Each method's edges are its own highest filled and lowest empty levels of the same cell with nothing added. They can be tail states, and they and the film's own traps can lie on the miscoordinated atoms that a fast quench leaves. U is the level at which a charge gains an electron less that at which it loses one. It is given only at sites where every carrier is on or beside the defect, and the spin on the Cu changes in both steps with no bond between anions made or broken, so its mean needn't be the difference of the mean levels. A carrier counts as spread if under about half of it lies in a sphere of 15 atoms' volume. So small a cell can't hold a shallow, hydrogen-like state. A state with no unpaired electron is spin-restricted. Each method has its own state of each charge, which is the lowest that it found, except that one with a spread carrier has to be 0.7 eV lower to count, and one with a carrier trapped elsewhere 0.5 eV. Charges that weren't tried can be lower, as the film itself can trap further carriers. A bond is any contact within 0.45 Å of the covalent radii's sum that no third atom bridges at over 80°. Formation energies have the Fermi level at the method's own valence edge, and exchange atoms with fcc Cu. They leave out what the glass itself gained, where undoing the defect shows a gain. If the Cu held all the change, its formal valence would be the charge. An atom's spin or share is that in its Voronoi cell.", "charges_tried": ["+2", "+1", "0", "−1"], "charges_left_out_as_too_large_for_the_cell": ["+3"], "site": "1 of 6", "place_angstrom": [1.84, 4.64, 9.58], "the_host_cells_atoms_by_number_of_bonds_in_r2scan": {"N": {"3": 44}, "O": {"2": 22}, "Si": {"4": 44}}, "structure_before_relaxing_made_from_the_r2scan_host": {"lattice_angstrom": [[11.022, -0.137, 0.061], [-0.137, 10.921, 0.035], [0.061, 0.035, 10.791]], "positions_angstrom": {"N1": [3.45, 0.89, 3.95], "N2": [7.99, 3.3, 9.17], "N3": [1.53, 9.65, 4.34], "N4": [6.12, 5.06, 7.89], "N5": [3.49, 0.44, 9.02], "N6": [10.26, 2.83, 3.14], "N7": [5.55, 7.4, 6.23], "N8": [6.37, 1.04, 4.39], "N9": [5.03, 4.61, 10.49], "N10": [3.64, 9.05, 10.58], "N11": [4.93, 0.68, 6.58], "N12": [4.88, 2.7, 8.5], "N13": [4.54, 2.79, 2.05], "N14": [6.62, 2.12, 0.44], "N15": [1.38, 8.79, 1.58], "N16": [0.16, 9.2, 6.72], "N17": [6.08, 4.74, 2.17], "N18": [4.64, 6.94, 9.14], "N19": [0.5, 1.02, 10.42], "N20": [4.67, 9.4, 4.94], "N21": [1.73, 7.89, 9.53], "N22": [10.86, 1.03, 7.78], "N23": [0.22, 6.28, 5.93], "N24": [6.95, 2.76, 6.6], "N25": [2.53, 2.38, 7.16], "N26": [7.3, 9.43, 4.46], "N27": [10.36, 9.59, 9.31], "N28": [8.84, 5.11, 7.34], "N29": [10.56, 7.89, 3.03], "N30": [3.05, 0.75, 0.91], "N31": [2.53, 7.8, 6.18], "N32": [8.3, 6.75, 2.13], "N33": [10.37, 7.36, 0.24], "N34": [9.1, 0.98, 10.05], "N35": [9.21, 7.87, 5.26], "N36": [0.75, 1.43, 5.12], "N37": [8.6, 5.72, 10.04], "N38": [2.05, 6.96, 3.7], "N39": [0.64, 3.85, 7.04], "N40": [9.26, 0.19, 4.24], "N41": [9.79, 4.44, 0.94], "N42": [3.1, 6.57, 0.95], "N43": [4.09, 9.12, 7.78], "N44": [10.11, 7.2, 8.21], "O45": [8.88, 10.09, 6.84], "O46": [9.87, 9.85, 1.2], "O47": [10.54, 3.34, 9.5], "O48": [2.37, 10.61, 6.56], "O49": [6.84, 0.93, 8.58], "O50": [6.06, 7.17, 3.55], "O51": [3.49, 4.93, 3.18], "O52": [5.25, 3.57, 4.64], "O53": [3.29, 4.76, 8.22], "O54": [2.64, 5.07, 5.75], "O55": [0.96, 5.16, 2.22], "O56": [7.74, 3.3, 3.99], "O57": [2.48, 2.73, 9.91], "O58": [1.22, 2.88, 1.32], "O59": [0.76, 0.7, 2.84], "O60": [7.61, 0.08, 2.02], "O61": [5.17, 0.2, 2.26], "O62": [9.73, 3.52, 5.61], "O63": [5.55, 10.76, 10.72], "O64": [5.86, 6.99, 0.84], "O65": [9.43, 5.41, 3.97], "O66": [7.38, 7.38, 8.23], "Si67": [5.92, 6.76, 7.84], "Si68": [9.25, 3.81, 4.11], "Si69": [10.39, 4.69, 6.56], "Si70": [5.65, 3.52, 0.91], "Si71": [5.9, 1.73, 7.52], "Si72": [6.59, 2.67, 4.93], "Si73": [6.59, 6.4, 2.18], "Si74": [6.31, 0.56, 1.16], "Si75": [4.82, 4.06, 3.15], "Si76": [1.79, 0.45, 4.12], "Si77": [10.37, 7.54, 6.53], "Si78": [-0.01, 8.1, 9.4], "Si79": [3.89, 10.71, 10.58], "Si80": [7.62, 0.06, 3.66], "Si81": [3.29, 2.1, 8.67], "Si82": [8.79, 9.6, 5.28], "Si83": [3.92, 1.23, 2.32], "Si84": [9.26, 6.14, 0.75], "Si85": [4.81, 4.37, 8.78], "Si86": [4.87, 0.24, 4.88], "Si87": [9.22, 4.12, 10.12], "Si88": [6.03, 8.3, 4.73], "Si89": [10.08, 10.69, 10.61], "Si90": [1.87, 6.44, 5.35], "Si91": [4.15, 8.36, 6.25], "Si92": [1.65, 9.28, 5.99], "Si93": [9.28, 7.0, 3.66], "Si94": [0.86, 2.12, 6.69], "Si95": [7.5, 4.04, 7.65], "Si96": [10.61, 1.26, 3.86], "Si97": [2.34, 4.12, 7.06], "Si98": [3.67, 10.72, 7.55], "Si99": [4.69, 6.29, 10.82], "Si100": [10.53, 1.73, 9.34], "Si101": [10.69, 8.48, 1.47], "Si102": [2.33, 8.04, 0.41], "Si103": [8.66, 6.42, 8.5], "Si104": [7.6, 1.76, 9.76], "Si105": [0.05, 3.86, 1.82], "Si106": [10.28, 10.24, 7.7], "Si107": [1.23, 8.39, 3.25], "Si108": [1.76, 1.75, 0.3], "Si109": [2.42, 5.86, 2.42], "Si110": [3.47, 8.23, 9.07], "Cu111": [1.84, 4.64, 9.58]}}, "gap_in_hse06_ev": 5.14, "gap_in_r2scan_ev": 4.16, "levels": [{"charges": "+2/+1", "above_valence_edge_in_hse06_ev": 0.45, "below_conduction_edge_in_hse06_ev": 4.69, "above_valence_edge_in_r2scan_ev": 0.06}, {"charges": "+1/0", "above_valence_edge_in_hse06_ev": 3.83, "below_conduction_edge_in_hse06_ev": 1.31, "above_valence_edge_in_r2scan_ev": 3.04}, {"charges": "0/−1", "above_valence_edge_in_hse06_ev": 3.8, "below_conduction_edge_in_hse06_ev": 1.33, "above_valence_edge_in_r2scan_ev": 3.05}, {"charges": "+1/−1", "above_valence_edge_in_hse06_ev": 3.81, "below_conduction_edge_in_hse06_ev": 1.32, "above_valence_edge_in_r2scan_ev": 3.05}], "vertical_levels": [{"from_charge": "+2", "to_charge": "+1", "above_valence_edge_in_hse06_ev": 1.61, "below_conduction_edge_in_hse06_ev": 3.52}, {"from_charge": "+1", "to_charge": "+2", "above_valence_edge_in_hse06_ev": -0.93, "below_conduction_edge_in_hse06_ev": 6.07, "notes_on_hse06": ["Here it lies within the valence band."]}, {"from_charge": "0", "to_charge": "+1", "above_valence_edge_in_hse06_ev": 1.98, "below_conduction_edge_in_hse06_ev": 3.16}, {"from_charge": "0", "to_charge": "−1", "above_valence_edge_in_hse06_ev": 5.0, "below_conduction_edge_in_hse06_ev": 0.14}, {"from_charge": "−1", "to_charge": "0", "above_valence_edge_in_hse06_ev": 2.6, "below_conduction_edge_in_hse06_ev": 2.53}], "u_by_charge_in_hse06_ev": {"+1": 3.38, "0": -0.03}, "states_in_hse06": [{"charge": "+2", "unpaired_electrons": 1, "carriers": "on or beside the defect", "lowest_of_the_charges_tried_at_fermi_levels": "below 0.45 eV", "formation_energy_in_r2scan_ev": -0.04, "correction_included_in_hse06_ev": 1.34, "bonds_of_the_added_Cu": "N at 1.83, N at 1.93 Å", "atoms_with_most_spin": [{"atom": "N39", "spin": 0.56, "from_the_added_atom_angstrom": 1.8, "bonds": "Si at 1.72, Si at 1.73, Cu at 1.83 Å"}, {"atom": "Cu111", "spin": 0.25}], "unpaired_electrons_tried_in_either_method": [1], "starts": {"HSE06": 1, "r²SCAN": 14}, "largest_force_ev_per_angstrom": 0.01, "relaxed_positions_of_atoms_that_moved_over_0.15_angstrom": {"N21": [1.7, 7.73, 9.54], "N25": [2.3, 2.5, 7.27], "N36": [0.81, 1.26, 5.04], "N39": [0.76, 4.77, 7.75], "O48": [2.16, 10.78, 6.69], "O54": [2.5, 5.01, 5.72], "O56": [7.96, 3.32, 4.29], "O62": [10.22, 3.61, 5.77], "Si68": [9.48, 3.81, 4.32], "Si69": [10.44, 4.88, 6.76], "Si76": [1.82, 0.37, 3.95], "Si94": [1.19, 1.36, 6.65], "Cu111": [1.36, 5.89, 9.08]}}, {"charge": "+1", "unpaired_electrons": 0, "carriers": "on or beside the defect", "lowest_of_the_charges_tried_at_fermi_levels": "above 0.45 eV and below 3.81 eV", "formation_energy_in_r2scan_ev": 0.01, "correction_included_in_hse06_ev": 0.47, "bonds_of_the_added_Cu": "N at 1.91, O at 1.92 Å", "other_minima": [{"uncorrected_energy_over_this_in_hse06_ev": 0.14, "unpaired_electrons": 0}], "unpaired_electrons_tried_in_either_method": [0, 2], "starts": {"HSE06": 2, "r²SCAN": 19}, "largest_force_ev_per_angstrom": 0.008, "relaxed_positions_of_atoms_that_moved_over_0.15_angstrom": {"Cu111": [2.07, 5.99, 9.07]}}, {"charge": "0", "unpaired_electrons": 1, "carriers": "on or beside the defect", "formation_energy_in_r2scan_ev": 3.05, "bonds_of_the_added_Cu": "N at 1.99, O at 2.21, Si at 2.42 Å", "atoms_with_most_spin": [{"atom": "Cu111", "spin": 0.37}, {"atom": "Si97", "spin": 0.22, "from_the_added_atom_angstrom": 2.4, "bonds": "O at 1.68, O at 1.70, N at 1.75, N at 1.80, Cu at 2.42 Å"}, {"atom": "N39", "spin": 0.1, "from_the_added_atom_angstrom": 3.2, "bonds": "Si at 1.67, Si at 1.72, Si at 1.75 Å"}, {"atom": "O53", "spin": 0.1, "from_the_added_atom_angstrom": 2.2, "bonds": "Si at 1.64, Si at 1.70, Cu at 2.21 Å"}], "unpaired_electrons_tried_in_either_method": [1], "starts": {"HSE06": 1, "r²SCAN": 16}, "largest_force_ev_per_angstrom": 0.031, "relaxed_positions_of_atoms_that_moved_over_0.15_angstrom": {"N25": [2.46, 2.47, 7.27], "N39": [0.53, 3.78, 6.87], "O53": [3.44, 4.76, 8.24], "O62": [9.56, 3.54, 5.58], "Si97": [2.18, 4.25, 7.22], "Cu111": [1.68, 5.95, 8.86]}}, {"charge": "−1", "unpaired_electrons": 0, "carriers": "on or beside the defect", "lowest_of_the_charges_tried_at_fermi_levels": "above 3.81 eV", "formation_energy_in_r2scan_ev": 6.11, "correction_included_in_hse06_ev": 0.09, "bonds_of_the_added_Cu": "N at 1.99, Si at 2.25 Å", "unpaired_electrons_tried_in_either_method": [0], "starts": {"HSE06": 1, "r²SCAN": 18}, "largest_force_ev_per_angstrom": 0.024, "relaxed_positions_of_atoms_that_moved_over_0.15_angstrom": {"N12": [4.98, 2.61, 8.59], "N25": [2.4, 2.52, 7.37], "N39": [0.49, 3.76, 6.75], "O53": [3.62, 4.71, 8.09], "O56": [7.68, 3.2, 3.86], "O57": [2.66, 2.79, 10.06], "O62": [9.45, 3.58, 5.58], "Si85": [4.97, 4.29, 8.79], "Si97": [2.08, 4.38, 7.38], "Cu111": [1.55, 6.03, 8.81]}}]}